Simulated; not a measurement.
{"material": "amorphous SiO₂/largely crystalline HfO₂ with an oxide layer of Pr", "family": "dipole layers between amorphous silica and largely crystalline hafnia", "design": {"dopant": "Pr", "codopant": null, "share": 50}, "added_cations_1e14_per_cm2": {"Pr": 7.26}, "method": "Learned potentials made this structure. NEP89 quenched the two films, and PET-MAD relaxed them, and then, with every mass set to 25 u, melted the middle of the stack at 5000 K, held it at 3200 K for 4.5 ps, cooled it to 1400 K in 9 ps and then to 100 K, and relaxed it. r²SCAN in our DFT code at 500 eV (PAW, Γ point, dipole correction) then relaxed it for up to 12 steps, towards 0.12 eV/Å. Atoms tagged 0 stayed where the potentials put them, and those tagged 2 moved as one body. The undoped stacks' and crystalline oxides' values were calculated beforehand in our DFT code, with the same PAW files. A threshold shift is the vacuum step of a blank, which is the same stack with a layer of HfO₂, less this stack's. The learned potential is poor for open 4f shells, so it melted La in place of Pr, and only the DFT relaxation tells the two apart. There Pr is trivalent, with its 4f electrons held in the core, so their levels are left out of the gap.", "check_against_measurements": "This method missed its check: for six elements, differences between mean shifts were 0.32 V off, where 0.25 was allowed and predicting no change gives 0.44. That supports a large change's direction, and not its size. The other quantities are unchecked. No measured shift was compared for Pr.", "limits": "There is no silicon channel, gate metal or fixed charge, and the layer was put at the interface by hand. The potentials have no explicit long-range electrostatics. PET-MAD's energies favour large dipoles more than r²SCAN's do, so it probably exaggerates differences between layers. The slab's free faces can set its gap. The melt's height is fixed by an assumed volume for each oxide, which the added thickness mostly repeats.", "note": "This is one small glass. Its step scatters from glass to glass by 0.6 to 1.2 V, depending on the layer, so only the mean of many is a prediction. A state's shares are as our DFT code divides it among the atoms, and another division would give other shares.", "caution": "Some of these results are doubtful; see the notes after them.", "zero_of_the_shifts": "The blank only adds HfO₂ to HfO₂, which should shift nothing, yet its vacuum step lies 0.26 ± 0.05 V from that of the stack with no layer, for an unknown cause. So the zero of these shifts is unsure by about that much, and those from the blank were mostly more negative than the measured ones.", "threshold_shift_of_all_cells_V": {"mean": -0.682, "standard_error": 0.071, "cells": 128, "mean_from_the_stack_with_no_layer": -0.417}, "r2SCAN": {"vacuum_step_hafnia_less_silica_eV": -3.037, "slab_gap_eV": 3.212, "highest_filled_state_shares": {"O": 0.96, "Si": 0.03, "Hf": 0.01, "Pr": 0.01}, "lowest_empty_state_shares": {"O": 0.4, "Si": 0.0, "Hf": 0.59, "Pr": 0.0}, "threshold_shift_V": 1.654, "largest_force_left_eV_per_angstrom": 0.094, "dopants": {"Pr": {"effective_coordination_number": 5.72, "oxygen_bond_angstrom": 2.422, "share_of_its_oxygens_on_Si": 0.59, "share_of_its_oxygens_on_Hf": 0.47}}, "Si_O_Si_bridges": 39, "oxygens_on_one_Si": 18, "O_O_bonds": 0}, "structure_from_the_learned_potentials": {"cell_angstrom": [10.5, 10.5, 30.0], "elements": "O O O O O O O O Si O Si O O O Si O Si O O Si O Si O O Si Si Si O O O Si O O O Si O Si O O O Si O O O O O O O O Si Si Si Si O Si O O O O Si O O Si O Si O Si O O O Si Si Hf O O Hf Hf O O O O Hf O O O O O Hf O Hf O O O O Hf O O Hf O Hf O Hf O O O O O O Hf O O O O Hf Hf Hf O Hf O O Hf O O O Hf O Hf O O O Hf Hf O O Hf O Hf O O O Hf O Hf O Pr O O O Pr Pr O O Pr O Pr O Pr O O Pr O Pr O O", "tags": "00101010110110110010100000011110010101010110100010100010111100111010101121212222121221211112112121121212221122221211212211212212212211211112121111111111111111111111", "positions_angstrom": [[5.346, 7.885, 5.801], [6.791, 5.822, 6.202], [8.261, 9.523, 10.494], [0.037, 2.566, 7.017], [4.251, 6.738, 13.943], [3.437, 4.273, 8.436], [10.186, 5.123, 12.964], [1.665, 0.792, 6.049], [4.135, 5.636, 12.768], [7.103, 1.16, 13.26], [1.586, 2.216, 6.811], [7.163, 4.667, 10.154], [2.526, 8.895, 12.114], [2.336, 8.826, 7.548], [7.557, 0.367, 9.89], [1.951, 3.281, 10.455], [7.77, 0.373, 6.65], [4.191, 5.452, 6.178], [7.803, 3.602, 12.508], [1.474, 7.513, 8.024], [6.012, 0.362, 10.382], [8.383, 5.905, 6.471], [7.542, 0.557, 8.246], [5.347, 9.317, 7.998], [9.937, 8.491, 6.261], [5.214, 8.133, 9.112], [2.143, 9.734, 6.186], [0.654, 7.086, 11.768], [5.664, 5.245, 12.302], [3.983, 8.467, 10.07], [3.106, 10.248, 12.966], [5.153, 6.782, 8.197], [8.458, 3.424, 8.337], [1.712, 4.526, 17.37], [2.932, 2.97, 9.251], [2.398, 6.807, 16.21], [5.375, 6.476, 6.6], [6.783, 8.482, 12.612], [8.534, 5.994, 8.097], [3.294, 6.417, 11.573], [9.028, 3.075, 6.839], [5.657, 2.78, 11.548], [9.747, 5.072, 10.27], [8.937, 9.77, 6.351], [8.557, 6.981, 11.541], [9.098, 7.178, 5.725], [3.725, 9.862, 5.746], [1.899, 6.135, 7.244], [8.238, 1.594, 10.759], [8.52, 4.809, 9.207], [2.945, 5.577, 17.058], [2.922, 4.879, 7.005], [5.168, 9.394, 6.369], [10.449, 7.977, 7.716], [7.522, 8.219, 11.223], [0.84, 8.941, 5.482], [6.495, 7.814, 10.03], [9.654, 1.903, 13.033], [1.867, 0.71, 13.453], [9.921, 6.071, 11.602], [6.382, 10.398, 5.936], [2.355, 1.893, 8.198], [2.739, 7.777, 10.858], [4.219, 2.097, 9.678], [8.185, 1.961, 12.359], [8.192, 1.866, 6.142], [4.959, 1.453, 10.923], [2.261, 3.598, 6.214], [1.763, 7.399, 9.6], [8.988, 4.465, 5.987], [8.488, 6.05, 17.32], [6.555, 4.115, 11.548], [3.923, 2.433, 24.092], [1.127, 8.863, 14.94], [2.634, 4.186, 24.462], [5.342, 7.882, 18.741], [1.257, 4.185, 22.993], [0.135, 9.435, 22.696], [7.915, 5.928, 22.502], [7.909, 9.43, 22.501], [1.594, 9.273, 18.774], [3.919, 9.433, 24.093], [9.434, 7.291, 17.735], [5.388, 5.934, 22.695], [5.074, 7.683, 24.514], [6.749, 4.238, 20.804], [2.661, 9.433, 22.51], [7.953, 5.942, 20.47], [1.06, 0.625, 16.899], [0.306, 4.079, 18.967], [7.2, 6.104, 18.481], [7.879, 7.682, 24.454], [6.681, 9.43, 18.83], [4.104, 2.268, 18.512], [1.256, 7.686, 22.994], [6.658, 7.638, 20.762], [2.628, 0.683, 24.464], [2.945, 9.446, 20.38], [1.512, 7.802, 20.909], [3.925, 5.933, 24.09], [9.581, 9.795, 19.366], [6.508, 4.185, 22.988], [8.378, 1.863, 15.711], [10.32, 7.686, 24.518], [5.075, 4.184, 24.515], [2.631, 7.686, 24.466], [1.008, 6.031, 19.226], [3.951, 4.261, 20.308], [9.168, 9.433, 24.085], [2.665, 5.937, 22.509], [0.137, 2.435, 22.696], [5.384, 9.435, 22.698], [7.131, 0.693, 20.813], [9.17, 2.434, 24.086], [5.466, 0.729, 18.736], [0.522, 0.66, 18.851], [5.071, 0.684, 24.517], [2.985, 2.453, 20.338], [7.878, 0.686, 24.45], [10.318, 0.684, 24.514], [6.902, 0.71, 15.222], [6.792, 2.328, 18.806], [7.881, 4.186, 24.463], [9.198, 7.556, 20.57], [6.501, 0.685, 22.985], [7.912, 2.442, 22.502], [7.931, 9.314, 20.397], [0.14, 5.936, 22.701], [10.322, 4.183, 24.516], [4.152, 0.696, 20.506], [1.254, 0.685, 22.992], [9.169, 5.932, 24.088], [1.475, 4.094, 20.815], [5.465, 0.739, 16.703], [6.504, 7.685, 22.984], [4.005, 7.664, 20.389], [2.728, 5.958, 20.377], [0.758, 2.96, 15.049], [1.532, 0.647, 20.718], [2.663, 2.431, 22.511], [0.158, 7.874, 19.232], [5.385, 2.435, 22.697], [8.013, 2.586, 20.351], [9.233, 4.43, 20.268], [6.369, 7.656, 14.645], [3.962, 0.74, 11.975], [1.611, 2.446, 18.786], [9.652, 2.131, 19.277], [2.54, 2.554, 16.401], [5.428, 4.194, 18.43], [7.836, 9.562, 15.254], [7.871, 5.98, 15.835], [3.054, 9.091, 16.343], [3.703, 6.146, 18.447], [9.205, 3.893, 14.895], [5.17, 7.852, 16.798], [1.65, 6.978, 13.822], [9.335, 4.649, 17.521], [4.062, 4.518, 16.502], [10.34, 0.247, 14.845], [4.134, 9.516, 18.607], [1.38, 3.005, 12.554], [3.972, 9.768, 14.26], [3.132, 4.456, 13.242]]}, "structure_after_r2SCAN": {"cell_angstrom": [10.5, 10.5, 30.0], "elements": "O O O O O O O O Si O Si O O O Si O Si O O Si O Si O O Si Si Si O O O Si O O O Si O Si O O O Si O O O O O O O O Si Si Si Si O Si O O O O Si O O Si O Si O Si O O O Si Si Hf O O Hf Hf O O O O Hf O O O O O Hf O Hf O O O O Hf O O Hf O Hf O Hf O O O O O O Hf O O O O Hf Hf Hf O Hf O O Hf O O O Hf O Hf O O O Hf Hf O O Hf O Hf O O O Hf O Hf O Pr O O O Pr Pr O O Pr O Pr O Pr O O Pr O Pr O O", "tags": "00101010110110110010100000011110010101010110100010100010111100111010101121212222121221211112112121121212221122221211212211212212212211211112121111111111111111111111", "positions_angstrom": [[5.346, 7.885, 5.801], [6.791, 5.822, 6.202], [8.313, 9.574, 10.492], [0.037, 2.566, 7.017], [4.205, 6.823, 13.873], [3.437, 4.273, 8.436], [10.218, 5.208, 12.936], [1.665, 0.792, 6.049], [4.061, 5.667, 12.768], [7.152, 1.176, 13.1], [1.586, 2.216, 6.811], [7.136, 4.699, 10.123], [2.477, 8.959, 12.047], [2.336, 8.826, 7.548], [7.588, 0.399, 9.865], [1.954, 3.307, 10.43], [7.77, 0.373, 6.65], [4.191, 5.452, 6.178], [7.762, 3.68, 12.477], [1.474, 7.513, 8.024], [6.05, 0.397, 10.367], [8.383, 5.905, 6.471], [7.542, 0.557, 8.246], [5.347, 9.317, 7.998], [9.937, 8.491, 6.261], [5.214, 8.133, 9.112], [2.143, 9.734, 6.186], [0.513, 7.251, 11.705], [5.58, 5.287, 12.253], [4.011, 8.428, 10.11], [3.056, 10.352, 12.815], [5.153, 6.782, 8.197], [8.458, 3.424, 8.337], [1.927, 4.697, 17.1], [2.932, 2.97, 9.251], [2.457, 7.012, 16.03], [5.375, 6.476, 6.6], [6.696, 8.683, 12.497], [8.534, 5.994, 8.097], [3.134, 6.417, 11.608], [9.028, 3.075, 6.839], [5.644, 2.811, 11.528], [9.711, 5.119, 10.3], [8.937, 9.77, 6.351], [8.44, 7.001, 11.618], [9.098, 7.178, 5.725], [3.725, 9.862, 5.746], [1.899, 6.135, 7.244], [8.268, 1.678, 10.662], [8.52, 4.809, 9.207], [3.123, 5.772, 16.756], [2.922, 4.879, 7.005], [5.168, 9.394, 6.369], [10.449, 7.977, 7.716], [7.502, 8.299, 11.185], [0.84, 8.941, 5.482], [6.54, 7.854, 9.97], [9.655, 2.054, 12.925], [1.837, 0.863, 13.27], [9.852, 6.163, 11.592], [6.382, 10.398, 5.936], [2.355, 1.893, 8.198], [2.709, 7.806, 10.834], [4.278, 2.156, 9.596], [8.19, 2.055, 12.242], [8.192, 1.866, 6.142], [4.982, 1.492, 10.84], [2.261, 3.598, 6.214], [1.758, 7.396, 9.594], [8.988, 4.465, 5.987], [8.591, 6.191, 16.954], [6.502, 4.172, 11.505], [4.014, 2.648, 23.71], [1.095, 9.0, 14.785], [2.725, 4.401, 24.08], [5.417, 8.103, 18.416], [1.349, 4.4, 22.61], [0.226, 9.65, 22.314], [8.006, 6.143, 22.12], [8.001, 9.645, 22.119], [1.688, 9.453, 18.431], [4.011, 9.648, 23.711], [9.526, 7.44, 17.356], [5.48, 6.149, 22.312], [5.165, 7.898, 24.131], [6.845, 4.454, 20.432], [2.753, 9.648, 22.128], [8.066, 6.147, 20.088], [1.328, 0.769, 16.594], [0.429, 4.26, 18.58], [7.32, 6.224, 18.108], [7.971, 7.897, 24.072], [6.773, 9.656, 18.462], [4.195, 2.497, 18.195], [1.348, 7.901, 22.612], [6.753, 7.844, 20.375], [2.72, 0.898, 24.082], [3.027, 9.647, 20.029], [1.576, 8.011, 20.543], [4.016, 6.148, 23.708], [9.669, 9.994, 18.955], [6.6, 4.4, 22.605], [8.41, 1.832, 15.551], [10.411, 7.901, 24.135], [5.167, 4.399, 24.133], [2.723, 7.901, 24.084], [1.099, 6.231, 18.866], [4.03, 4.47, 20.011], [9.259, 9.648, 23.703], [2.756, 6.152, 22.127], [0.229, 2.651, 22.314], [5.475, 9.651, 22.315], [7.232, 0.908, 20.441], [9.261, 2.65, 23.704], [5.535, 0.947, 18.397], [0.637, 0.854, 18.488], [5.162, 0.9, 24.135], [3.068, 2.662, 19.976], [7.969, 0.901, 24.068], [10.41, 0.899, 24.132], [6.927, 0.703, 15.024], [6.899, 2.538, 18.428], [7.972, 4.402, 24.081], [9.286, 7.766, 20.178], [6.592, 0.9, 22.603], [8.003, 2.657, 22.12], [8.028, 9.531, 19.995], [0.232, 6.151, 22.319], [10.414, 4.398, 24.134], [4.23, 0.912, 20.178], [1.346, 0.9, 22.61], [9.261, 6.147, 23.706], [1.553, 4.295, 20.447], [5.407, 0.931, 16.4], [6.595, 7.9, 22.602], [4.076, 7.876, 20.083], [2.813, 6.171, 20.011], [0.743, 3.027, 14.951], [1.602, 0.845, 20.365], [2.754, 2.646, 22.128], [0.244, 8.062, 18.838], [5.477, 2.651, 22.315], [8.117, 2.796, 19.953], [9.328, 4.643, 19.864], [6.388, 7.646, 14.437], [3.921, 0.784, 11.811], [1.712, 2.623, 18.429], [9.763, 2.331, 18.912], [2.712, 2.756, 16.043], [5.507, 4.41, 18.186], [7.79, 9.537, 15.126], [7.957, 6.066, 15.481], [3.048, 9.295, 16.107], [3.869, 6.342, 18.158], [9.156, 3.925, 14.732], [5.235, 8.044, 16.507], [1.597, 7.102, 13.713], [9.475, 4.81, 17.132], [4.262, 4.746, 16.195], [10.408, 0.443, 14.673], [4.221, 9.729, 18.307], [1.308, 3.15, 12.491], [3.943, 9.946, 14.106], [3.108, 4.468, 13.314]]}, "notes_on_the_results": {"known_limit": "Where our DFT code holds a lanthanide's 4f shell in the core, it uses pslibrary's PAW files with an added f projector. That projector was set by agreement with VASP, so a repeat in VASP isn't wholly independent. "}, "run_times": ["melt and quench of 2 cells with the learned potential PET-MAD, 64 runs (164 atoms): 1,977 to 4,476 s each on 4 vCPUs (AMD EPYC, Intel Xeon).", "r²SCAN relaxation in our DFT code, 128 runs (164 atoms): 141 to 1,120 s each on 16 vCPUs (AMD EPYC, Intel Xeon).", "HSE06 single point in our DFT code, 4 runs (164 atoms): 504 to 854 s each on 16 vCPUs (AMD EPYC, Intel Xeon)."]}